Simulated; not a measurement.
{"formula": "Cs2ReI2Cl4", "space_group": "I4/mmm", "property": "altermagnetism and spin splitting", "method": {"name": "r²SCAN+rVV10", "program": "dft", "known_error": "Its classing of a given order agreed with a second analysis for all 137 antiferromagnets in our tests, so it is as sure as the calculated order and structure."}, "notes": ["In the calculated order, spins are opposed in all of the Re–Re pairs at 7.39 Å and in none at 7.82 Å. The real crystal's pattern can be another.", "The values leave out spin–orbit coupling.", "The remaining notes are on the crystal's structure and ground state.", "Without a U, the gap in r²SCAN+rVV10 of a compound with moments on an open d shell can be several times too narrow.", "With spin–orbit coupling a gap in r²SCAN+rVV10 is usually too narrow, so it needn't be nearer the real one than the gap without.", "The magnetic orders were compared without spin–orbit coupling, which is strong on Re, and can change which is lowest.", "r²SCAN+rVV10 can choose the wrong magnetic order, or give one to a crystal that really has none."], "structure": {"cell": {"a": 7.815, "c": 9.826}, "sites": [["Cs", "4d", 0, 0.5, 0.25], ["Re", "2a", 0, 0, 0], ["I", "4e", 0, 0, 0.2785], ["Cl", "8h", 0.2142, 0.2142, 0]], "relaxed_in": "r²SCAN+rVV10", "starting_structure": "a calculated one from the Alexandria database"}, "values": {"is_altermagnet": false, "largest_spin_moment_within_a_sphere_μB": 1.82}, "ground_state": {"method": "r²SCAN+rVV10", "program": "dft", "energy_above_hull_meV_per_atom": 15, "magnetic_order": "antiferromagnetic"}, "notes_on_the_results": {"notes": ["It isn't an altermagnet, since a translation takes one spin's atoms to the other's, which makes the two spins' bands the same at every k-point. None of the orders that were searched is one."]}}